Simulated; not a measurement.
{"formula": "Y5ZnGa2", "space_group": "I4/mcm", "property": "optical response and colour of a metal", "method": {"name": "r²SCAN", "program": "dft", "known_error": "In our tests on 21 metals, its reflectance near 633 nm missed the measured one by 4 percentage points in the median, but by 19 to 28 in copper, TiN and AuAl₂, and in an earlier test by 38 in VN."}, "notes": ["The spectrum is that of independent particles, without local fields or spin–orbit coupling. The free electrons' damping isn't calculated, but taken as 0.1 eV. The transitions between bands are smeared by 0.1 eV, and their lifetimes, which would smooth peaks and dips, are left out.", "A reflectance is a flat surface's at normal incidence, and the colour is that of its mirror reflection in daylight. They and ε are means over polarisations. The film is free-standing and has that mean ε, and the sunlight is AM1.5G. The sphere is far smaller than the wavelength, and a value for a range is a mean over photon energy.", "The lowest plasmon is taken as the first energy at which ε₁ rises through zero with an ε₂ under 2, or under 5 if that zero is sharp. The strongest peak of energy loss can lie far higher. Over 8 eV ε₁ often grazes zero, so the plasmon can be many eV wide, and another zero could have counted. Its energy hasn't been tested against measurement."], "values": {"unscreened_plasma_energy_of_free_electrons_eV": 1.8, "least_unscreened_plasma_energy_over_polarisations_eV": 1.23, "polarisation_of_plasmon_and_onset": "across c", "lowest_plasmon_eV": 13.1, "interband_onset_eV": null, "reflectance_percent": {"450 nm": 34, "550 nm": 53, "633 nm": 64, "650 nm": 65}, "permittivity_at_633_nm": {"ε1": -8.3, "ε2": 10}, "interband_ε2": {"0.5 eV": 66, "0.75 eV": 52, "1 eV": 39, "1.25 eV": 31, "1.5 eV": 25, "2 eV": 9.5, "3 eV": 6.8, "5 eV": 8.0}, "plasmonic_quality_−ε1/ε2_at_633_nm": 0.81, "colour_CIELAB": {"L*": 77, "a*": 5, "b*": 21, "C*": 21}, "sunlight_absorbed_by_an_opaque_piece_percent": 43, "daylight_through_a_10_nm_film_percent": 48, "width_of_hyperbolic_range_eV": 0.0, "absorption_of_a_small_sphere_in_water_um2_per_um3": {"400 to 700 nm": 29, "700 to 1350 nm": 5.2}, "mean_interband_ε2_from_800_to_2500_nm": 41}, "structure": {"cell": {"a": 7.554, "c": 14.624}, "sites": [["Y", "4c", 0, 0, 0], ["Y", "16l", 0.1721, 0.6721, 0.1459], ["Zn", "4a", 0, 0, 0.25], ["Ga", "8h", 0.3797, 0.8797, 0]], "relaxed_in": "r²SCAN", "starting_structure": "a calculated one from the Alexandria database"}, "ground_state": {"method": "r²SCAN", "program": "dft", "energy_above_hull_meV_per_atom": 34, "magnetic_order": "none"}, "notes_on_the_results": {"notes": ["The free electrons' plasma energy is 1.80 eV (2.0 across c and 1.2 along c). The plasmon is given for light polarised across c, where the crystal conducts best. That polarisation's ε₁ first rises through zero at 0.27 eV, but with an ε₂ of 93 that is too damped to count as a plasmon. The lowest zero that is sharp, or has little loss, is the plasmon at 13.10 eV.", "Up to 8 eV, the mean ε₂ of the transitions between bands has a local peak of 8.6 at 5.2 eV. For light polarised across c, the ε₂ of the transitions between bands is already over 1 at 0.3 eV, the lowest energy that is looked at, so no onset is given. A clear window, in which it stays under 1 just above the plasmon, is looked for only where the plasmon lies under 5 eV.", "At 633 nm, depending on the polarisation, it reflects 66% across c and 60% along c, a contrast of 6 points.", "Between 0.5 and 5 eV, a small sphere of it in water absorbs with its most prominent peak at 2.36 eV, where its cross-section for each volume is 42 μm² per μm³ and ε is −2.8 + 5.4i for the polarisation that absorbs most. The sphere's plasmon needs ε₁ near −3.5 and a small ε₂.", "From 4.94 eV to 5.52 eV, ε₁ is negative for one polarisation and positive for another, and that is the widest of several such stretches. But to count as hyperbolic it has to be larger in size than ε₂ in both, and no such range is 0.05 eV wide. Within that stretch it comes nearest at 5.16 eV, where ε is 2.0 + 8.2i across c and −2.2 + 9.2i along c."]}, "run_times": {"this_property": ["r²SCAN single point with independent-particle optics (16 atoms, 147 k-points, 259 bands, k·p interpolation between the k-points): 2.6 min on 4 vCPUs (AMD EPYC)."]}}